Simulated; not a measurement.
{"formula": "Fr2AmO4", "space_group": "I4/mmm", "property": "electric field gradients and quadrupole couplings", "method": {"name": "r²SCAN", "program": "dft", "known_error": "In our tests on 74 crystals, none a known magnet or with a U, 83 quadrupole couplings lay typically 10% from the measured ones, but small ones can be far off, and in four salts with nearly degenerate d orbitals Fe's Mössbauer splittings were mostly 1.6 to 3 times too large."}, "notes": ["The gradients are for atoms at rest. Vzz is the tensor's principal value of largest size. A coupling is the size of eQVzz/h, for the isotope's tabulated quadrupole moment Q (Stone, IAEA, INDC(NDS)-0833, 2021). A site's number counts its element's sites in the structure's order.", "Spin–orbit coupling is left out, which can move the gradients at and beside Am. In our tests it moved some heavy elements' by next to nothing, and Bi's in Bi₂Se₃ by over half.", "We haven't compared a gradient at Fr with measurement, so the known error doesn't cover it.", "The remaining notes are on the crystal's structure and ground state.", "Rough estimates, from structures that learned potentials relaxed, put some other structures of this formula higher, and DFT didn't calculate them.", "Nearly all the compounds of Am and Fr from which the hull is built are copies of like elements' compounds, so a missing competing phase is likelier than usual.", "A partly filled 5f shell has several states in r²SCAN, and a calculation can end in one that is up to 0.1 eV per atom above the lowest, with another gap and another ranking of the magnetic orders. In our tests against measurement, r²SCAN bound trivalent americium too weakly, by about 0.8 eV for each Am atom, and tetravalent by 0.4. So it can make americium divalent where it really isn't.", "The ground state's moments on americium are the spins alone, without the orbital moments that spin–orbit coupling brings. In trivalent americium, the usual kind, the orbital moment cancels the spin, so americium may really have no moment.", "r²SCAN puts the filled 5f levels of americium too high and the empty ones too low, so the real gap may be much wider than r²SCAN's, as it was by 1.5 to 2 eV in our tests of three dioxides.", "r²SCAN can choose the wrong magnetic order, or give one to a crystal that really has none."], "caution": "The crystal's structure or ground state is in some doubt; see the notes after the results.", "values": {"sites": {"Fr": {"Vzz_1e21_V_per_m2": 4.6, "asymmetry": 0.09}, "Am": {"Vzz_1e21_V_per_m2": null}, "O1": {"Vzz_1e21_V_per_m2": 7.56, "asymmetry": 0.38, "isotope": "17O", "quadrupole_coupling_size_MHz": 4.68, "highest_NQR_line_MHz": 1.37}, "O2": {"Vzz_1e21_V_per_m2": 5.43, "asymmetry": 0.24, "Vzz_axis": "along c (towards a neighbouring Am)", "isotope": "17O", "quadrupole_coupling_size_MHz": 3.36, "highest_NQR_line_MHz": 0.997}}}, "structure": {"cell": {"a": 4.428, "c": 15.329}, "sites": [["Fr", "4e", 0, 0, 0.3496], ["Am", "2a", 0, 0, 0], ["O", "4c", 0, 0.5, 0], ["O", "4e", 0, 0, 0.1217]], "relaxed_in": "r²SCAN", "starting_structure": "a guess, made by putting other elements into another crystal's structure, with its cell estimated from like compounds, by learned potentials and a fit to DFT's volumes"}, "ground_state": {"method": "r²SCAN", "program": "dft", "energy_above_hull_meV_per_atom": 0, "magnetic_order": "antiferromagnetic", "kind_of_order_is_decided_in_this_method": false}, "notes_on_the_results": {"notes": ["In 10²¹ V/m², Vzz comes out as +81.2 (asymmetry 0.08) at Am. That isn't given as a value, since the f shell may be partly filled, and this calculation can't be relied on for which of its orbitals are filled.", "By Löwdin's projections, O1's p orbital along the axis of Vzz holds 1.47 electrons, and the two across it 1.72 each on average; O2's p orbital along the axis of Vzz holds 1.48 electrons, and the two across it 1.61 each on average. These counts move charge from anions to cations, so they compare only between sites with like neighbours, and to about 0.03 electron. In our tests such counts followed large changes of a gradient, but not always those of about 10%.", "The gradients are those of the magnetic state, whose order, uneven filling of the orbitals or slight distortion can give a site a gradient or an asymmetry that the structure's symmetry forbids. Where it makes a site's atoms differ, the largest is given. Vzz runs from −6.56 to +7.56 at O1. An NQR line leaves out the hyperfine field of that order, which would split it.", "The remaining notes are on the crystal's structure and ground state.", "The magnetic order is undecided, since the states that were compared may fill their orbitals differently."]}, "run_times": {"this_property": ["r²SCAN single point with electric field gradients (14 atoms, 144 k-points, spin-polarised): 60 s on 16 vCPUs (Intel Xeon).", "r²SCAN single point (14 atoms, 144 k-points, spin-polarised): 96 s on 16 vCPUs (Intel Xeon).", "Together these used 42 vCPU-minutes."]}}